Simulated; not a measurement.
{"formula": "CsCaBr3", "space_group": "Pm-3m", "property": "lattice thermal conductivity", "of": {"temperature_K": 300}, "method": {"name": "harmonic phonons by finite displacements in r²SCAN+rVV10", "program": "Our DFT code for the forces and phonopy 4.13 for the interpolation, with our own scripts for the force constants and sums", "known_error": "In our tests of r²SCAN, 11 of 136 crystals with a measured structure had an imaginary mode, and in 7 crystals whose lowest mode was at 20i to 73i cm⁻¹, VASP's lay within 9 cm⁻¹ of it."}, "notes": ["The remaining notes are on the crystal's structure and ground state.", "The gap of a halide in r²SCAN+rVV10 is typically 25 to 35% too narrow, by our tests."], "caution": "Some of these results are doubtful; see the notes after them.", "values": {"conductivity_W_per_m_K": null}, "structure": {"cell": {"a": 5.656}, "sites": [["Cs", "1a", 0, 0, 0], ["Ca", "1b", 0.5, 0.5, 0.5], ["Br", "3c", 0, 0.5, 0.5]], "relaxed_in": "r²SCAN+rVV10", "starting_structure": "a calculated one from the Materials Project"}, "ground_state": {"method": "r²SCAN+rVV10", "program": "our DFT code", "energy_above_hull_meV_per_atom": 0, "magnetic_order": "none"}, "notes_on_the_results": {"notes": ["No conductivity was calculated, since the Boltzmann equation needs every phonon to be real.", "There are imaginary modes at 3 of the 10 wavevectors that were calculated. The lowest calculated mode is 21i cm⁻¹ at R. It has 100% of its kinetic energy on Br. Br moves furthest. So the crystal would probably distort at 0 K, unless zero-point motion prevents it. Heat can make such a structure stable, which harmonic phonons can't show."]}, "run_times": {"this_property": ["Our DFT code, r²SCAN+rVV10 single point, 10 runs: from 9 s (5 atoms, 4×4×4 k-mesh) to 25 s (10 atoms, 32 k-points) on 4 vCPUs (AMD EPYC), summing to 2.8 min.", "Our DFT code, r²SCAN+rVV10 single point, 15 runs (20 atoms, 16 k-points): 9 to 14 s each on 16 vCPUs (AMD EPYC), summing to 2.9 min.", "Our DFT code, r²SCAN DFPT permittivity and Born charges with their ground state (5 atoms, 54 k-points, further k-points of its own for the field's response): 16 s on 4 vCPUs (AMD EPYC).", "phonopy, phonon spectrum and thermal properties from given force constants (5 atoms): 1 s on 4 vCPUs (Intel Xeon).", "phonopy, phonon density of states from given force constants (5 atoms): 2 s on 4 vCPUs (Intel Xeon).", "Together these used 60 vCPU-minutes."]}}